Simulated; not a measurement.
{"formula": "Ag2AuSbS4", "space_group": "Pmn2_1", "property": "relaxed structure and formation energy", "method": {"name": "r²SCAN", "program": "dft", "known_error": "On compounds other than oxides and halides in our tests, it missed measured formation enthalpies by 0.06 eV per atom and volumes by 1.6% on average. Its competing phases and elements may have used any of our builds. Put on one zero, their energies agreed within 0.13 meV per atom in nine of ten, but about one magnetic run in fifty ended in another state."}, "notes": ["The values with spin–orbit coupling rest on a further run, with no atom moved. All the others leave it out.", "The hull is built from a list of measured and predicted phases of these elements, in the same method. Most of those were relaxed by a learned potential and then loosely by DFT, which in a few left the potential's cell as it was.", "In our tests the cohesive energies of 22 transition metals missed by 0.4 eV per atom on average, and a compound carries its elements' errors in proportion.", "A label such as S1 counts that element's sites, in the structure's order.", "The formation energy is relative to fcc Ag, fcc Au, rhombohedral Sb and orthorhombic S₈.", "Our list of phases has no other structure of this formula, so none was compared.", "r²SCAN puts Cu's and Ag's filled d levels too high, so such a compound's gap is typically 0.6 to 1.1 eV too narrow, and can close."], "caution": "Some of these results are doubtful; see the notes after them.", "structure": {"cell": {"a": 7.92, "b": 7.281, "c": 6.639}, "sites": [["Ag", "4b", 0.2748, 0.2136, 0], ["Au", "2a", 0, 0.794, -0.0907], ["Sb", "2a", 0, 0.3299, 0.5019], ["S", "2a", 0, 0.3578, 0.8514], ["S", "2a", 0, 0.6056, 0.3158], ["S", "4b", 0.2189, 0.13, 0.3688]], "relaxed_in": "r²SCAN", "before_relaxation": {"source": "a calculated one from the Alexandria database", "space_group": "Pmn2_1", "cell": {"a": 8.081, "b": 7.142, "c": 6.828}, "sites": [["Ag", "4b", 0.2441, 0.177, 0], ["Au", "2a", 0, 0.6925, 0.0161], ["Sb", "2a", 0, 0.3234, 0.4976], ["S", "2a", 0, 0.3488, 0.8481], ["S", "2a", 0, 0.6413, 0.3732], ["S", "4b", 0.2466, 0.163, 0.3755]]}}, "values": {"formation_energy_eV_per_atom": -0.108, "energy_above_hull_meV_per_atom": 85, "cohesive_energy_eV_per_atom": 3.05, "band_gap_eV": 0.85, "gap_is_direct": false, "least_direct_gap_eV": 0.91, "density_g_per_cm3": 5.75, "volume_Å3_per_atom": 23.93, "magnetic_order": "none", "formation_energy_with_spin_orbit_eV_per_atom": -0.1, "band_gap_with_spin_orbit_eV": 0.85, "least_direct_gap_with_spin_orbit_eV": 0.91, "dimensions_of_bonding": 3, "is_polar": true, "nearest_neighbours_Å": {"Au–S": 2.31, "Sb–S": 2.33, "Ag–S": 2.53}, "neighbours": {"Ag": "4 S at 2.53 to 2.65 Å and 1 Au at 3.25 Å [AgS₄, with angles of 95 to 135°]", "Au": "4 S (2 at 2.31, 1 at 3.03 and 1 at 3.20 Å, the nearest two 149° apart) and 2 Ag at 3.25 Å [AuS₄, with angles of 70, 102, 103 and 149°]", "Sb": "4 S (1 at 2.33, 1 at 2.36 and 2 at 2.43 Å) [SbS₄ tetrahedron, angles 91 to 117°]", "S1": "1 Sb at 2.33 Å, 2 Ag at 2.61 Å and 1 Au at 3.20 Å", "S2": "1 Sb at 2.36 Å, 2 Ag at 2.53 Å and 1 Au at 3.03 Å", "S3": "1 Au at 2.31 Å, 1 Sb at 2.43 Å and 2 Ag at 2.56 and 2.65 Å"}, "shortest_distances_of_other_pairs_Å": {"Ag–Ag": 3.57, "Ag–Sb": 3.77}, "lowest_mixture_of_other_formulas": [{"formula": "AgAuS2", "space_group": "P2_1/c", "share_of_atoms": 0.5, "formation_energy_eV_per_atom": -0.124, "structure_is_by_analogy": true}, {"formula": "AgSbS2", "space_group": "C2/c", "share_of_atoms": 0.5, "formation_energy_eV_per_atom": -0.264, "structure_is_from": "the Materials Project"}], "energy_above_that_mixture_meV_per_atom": 85}, "notes_on_the_results": {"notes": ["DFT reaches this structure both by itself and after a learned potential has taken the relaxation's first steps. No distortion of lower symmetry was looked for, except any that an order of spins or orbitals brings, so the crystal may be unstable against one.", "The crystal's relaxation moved far from the starting structure.", "Through its 4 S, Ag shares corners with 4 Ag (Ag–S–Ag 90 to 122°), 4 Au and 4 Sb. Through its 4 S, Au shares corners with 8 Ag and 4 Sb. Through its 4 S, Sb shares corners with 8 Ag and 4 Au.", "No moments survive from a start with parallel spins.", "The band gap is indirect, from a point near k = (0, 0.49, 0.41) to Γ. The least direct gap lies at Γ. Here k is in the reciprocal axes of the conventional cell."]}, "run_times": {"relaxation_and_ground_state": ["The learned potential PET-MAD, first guess at the structure, which DFT may not use (16 atoms): 18 s on 4 vCPUs (AMD EPYC).", "r²SCAN single point, 6 runs (16 atoms): from 20 s (36 k-points) to 34 s (120 k-points) on 4 vCPUs (AMD EPYC), summing to 3.0 min.", "r²SCAN relaxation, 2 runs (16 atoms, 11 steps): 27 s (36 k-points) and 30 s (54 k-points) on 16 vCPUs (AMD EPYC).", "r²SCAN single point with band energies (16 atoms, 72 k-points, bands at 94 k-points): 41 s on 16 vCPUs (AMD EPYC).", "r²SCAN single point with band energies, 3 runs (16 atoms, 72 k-points): from 27 s (bands at 10 k-points) to 36 s (bands at 14 k-points) on 4 vCPUs (AMD EPYC), summing to 92 s.", "r²SCAN+SOC single point with band energies (16 atoms, 36 k-points, bands at 13 k-points): 26 s on 16 vCPUs (AMD EPYC).", "Together these used 52 vCPU-minutes."]}}